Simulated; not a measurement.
{"formula": "LiI", "space_group": "Fm-3m", "property": "the elastic constants, and the bulk, shear and Young's moduli", "method": {"name": "small strains, starting from the crystal as relaxed in r²SCAN+D4", "program": "our DFT code", "run_in": "r²SCAN+D4", "as_run": ["Our DFT code strained the relaxed crystal, in r²SCAN+D4."], "in_general": "The cell is strained slightly along each independent direction, its atoms are relaxed, and the elastic constants are read from the stresses, in the ground state's own method and magnetic order. The moduli are Hill's means for a dense polycrystal at 0 K. They say how a perfect crystal gives at first, and nothing of when it yields or breaks. Our DFT code, VASP or ABINIT gives the forces and stresses, and our own scripts fit the constants to them. Outside our DFT code they also relax the atoms, and they correct VASP's stress for its cutoff."}, "notes": ["Our DFT code strained the relaxed crystal, in r²SCAN+D4."], "structure": {"cell": {"a": 5.985}, "sites": [["Li", "4a", 0, 0, 0], ["I", "4b", 0.5, 0.5, 0.5]], "relaxed_in": "r²SCAN+D4", "starting_structure": "a measured one from the Crystallography Open Database"}, "values": {"bulk_modulus_in_GPa": 22, "shear_modulus_in_GPa": 14, "Young's_modulus_in_GPa": 36}, "notes_on_the_results": {"notes": ["Elastic constants in GPa (atoms relaxed under strains of about 1%): C₁₁ = 38.2, C₁₂ = 13.5, C₄₄ = 16.2.", "A polycrystal, by Hill's mean: bulk modulus 21.7 GPa, shear modulus 14.5 GPa, Young's modulus 35.6 GPa, Poisson's ratio 0.23.", "A scan of these strained cells with the program dftd4 found no sharp step in D4."]}, "run_times": {"this_calculation": ["Our DFT code, r²SCAN+D4 relaxation in a fixed cell for the elastic constants, 3 runs (2 atoms, 7×7×7 k-mesh, 1 step): 1 to 4 s each on 4 vCPUs, summing to 7 s.", "dftd4, D4 dispersion coefficients under strain (2 atoms): 1 s on 4 vCPUs (AMD EPYC).", "Together these used 32 vCPU-seconds."]}}